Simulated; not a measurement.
{"formula": "SrMgGaSn2", "space_group": "I-4m2", "property": "plasma frequency and Fermi velocity", "method": {"name": "r²SCAN", "program": "The DFT code and BoltzTraP2 26.3.1", "known_error": "In our tests on 28 metals, its plasma frequencies missed the measured ones by 13% in the median and were mostly too high, most of all in the magnets Fe and FeSn, at 1.7 and 2.6 times the measured."}, "notes": ["BoltzTraP2 interpolated the bands from 338 irreducible k-points. The sums over the Fermi surface are at 300 K, without spin–orbit coupling. The plasma frequency is Drude's, unscreened. All electrons are taken to have one mean free path λ, which isn't calculated. Correlations that make electrons heavier are left out."], "structure": {"cell": {"a": 4.53, "c": 13.26}, "sites": [["Sr", "2a", 0, 0, 0], ["Mg", "2c", 0, 0.5, 0.25], ["Ga", "2d", 0, 0.5, 0.75], ["Sn", "4e", 0, 0, 0.3841]], "relaxed_in": "r²SCAN", "starting_structure": "a calculated one from the Alexandria database"}, "values": {"plasma_frequency_eV": 4.3, "rms_fermi_velocity_1e5_m_per_s": 7.41, "resistivity_times_mean_free_path_1e-16_ohm_m2": 21.5, "lowest_plasma_frequency_eV": 3.49, "highest_plasma_frequency_eV": 5.57, "resistivity_times_mean_free_path_along_best_axis_1e-16_ohm_m2": 13.9, "resistivity_times_mean_free_path_along_worst_axis_1e-16_ohm_m2": 29.6}, "ground_state": {"method": "r²SCAN", "program": "dft", "energy_above_hull_meV_per_atom": 85, "magnetic_order": "none"}, "notes_on_the_results": {"notes": ["The plasma frequency is 3.49 eV in the ab plane and 5.57 along c, with a root mean square of 4.30. On their own k-mesh, these sums have 0.35 states per eV and atom at the Fermi level.", "The resistivity times λ is 29.6 × 10⁻¹⁶ Ω m² in the ab plane and 13.9 along c, with a harmonic mean of 21.5."]}, "run_times": {"this_property": ["r²SCAN single point with band energies, 2 runs (5 atoms, 400 k-points): 13 s (bands at 65 k-points) and 18 s (bands at 153 k-points) on 4 vCPUs (AMD EPYC).", "r²SCAN single point with band energies, 3 runs (5 atoms, 400 k-points): from 9 s (bands at 338 k-points) to 11 s (bands at 320 k-points) on 16 vCPUs (AMD EPYC), summing to 30 s.", "BoltzTraP2, band interpolation and Boltzmann transport, 3 runs (5 atoms, 4 bands): from 6 s (65 irreducible k-points) to 7 s (338 irreducible k-points) on 4 vCPUs (AMD EPYC), summing to 19 s.", "Together these used 11 vCPU-minutes."]}}